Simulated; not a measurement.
{"formula": "MgHgSe2", "space_group": "Cm", "property": "band gap under pressure", "method": {"name": "r²SCAN+rVV10, from cells of slightly less and more volume with the shape and atoms relaxed, at 0 K", "program": "dft", "known_error": "In our tests of r²SCAN on nine mostly stiff crystals without moments, the gap's dE/d ln V was on average 1.0 eV from the measured one and its dE/dP 7 meV per GPa, though a soft crystal's error per GPa can be many times that."}, "notes": ["The slopes leave out spin–orbit coupling, which can change them.", "The remaining notes are on the crystal's structure and ground state.", "Without spin–orbit coupling, a narrow gap in r²SCAN+rVV10 of a compound of Sb, Te, Hg or Tl can be too wide as well as too narrow."], "values": {"gap_slope_with_pressure_meV_per_GPa": 49.7, "gap_slope_with_log_volume_eV": -2.55, "least_direct_gap_slope_with_log_volume_eV": -2.55, "hydrostatic_bulk_modulus_GPa": 51.3}, "structure": {"cell": {"a": 14.17, "b": 4.289, "c": 7.339, "beta": 100.29}, "sites": [["Mg", "2a", 0, 0, 0], ["Mg", "2a", 0.2525, 0, 0.7483], ["Hg", "2a", 0.5027, 0, 0.5032], ["Hg", "2a", 0.75, 0, 0.2372], ["Se", "2a", 0.0693, 0, 0.7], ["Se", "2a", 0.3118, 0, 0.4379], ["Se", "2a", 0.5585, 0, 0.1754], ["Se", "2a", 0.8164, 0, 0.9197]], "relaxed_in": "r²SCAN+rVV10", "starting_structure": "a calculated one from the Alexandria database"}, "ground_state": {"method": "r²SCAN+rVV10", "program": "dft", "energy_above_hull_meV_per_atom": 35, "band_gap_eV": 1.03, "band_gap_with_spin_orbit_eV": 0.96, "magnetic_order": "none"}, "notes_on_the_results": {"notes": ["With 2% less and more volume (steps of 0.02 in ln V), and the shape and atoms relaxed, the pressure changes by +1.07 and −0.98 GPa, which is a bulk modulus of 51.3 GPa. Each 1% of volume changes a by 0.32%, b by 0.30% and c by 0.36%, and the angles too.", "The r²SCAN+rVV10 gap changes by +52 meV when squeezed and by −50 meV when stretched, so dE/d ln V is −2.55 eV and dE/dP is 49.7 meV per GPa.", "The gap stays direct, so the least direct gap has nearly the same slope."]}, "run_times": {"this_property": ["r²SCAN+rVV10 relaxation in a fixed cell, 7 runs (8 atoms, 200 k-points): from 12 s (1 step) to 33 s (5 steps) on 16 vCPUs (AMD EPYC), summing to 2.9 min.", "r²SCAN+rVV10 single point with band energies, 3 runs (8 atoms, bands at 29 k-points): from 20 s (48 k-points) to 31 s (120 k-points) on 4 vCPUs (AMD EPYC), summing to 72 s.", "Together these used 51 vCPU-minutes."]}}